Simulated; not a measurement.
{"formula": "WMoO6", "space_group": "P2_1/c", "property": "refractive index and optical absorption", "method": {"name": "r²SCAN by independent particles, moved to HSE06's gap, without excitons, local fields, phonons or spin–orbit coupling", "program": "dft", "known_error": "In our tests on 54 crystals with direct gaps over 1.2 eV, it missed the refractive index measured below the gap by 3% on average, while Abbe numbers were about a quarter too high, and absorption near the edge was often only half the measured."}, "notes": ["If p, d or f levels of W form a band edge, spin–orbit coupling mixes them, which can brighten a weak or forbidden transition, though not one that parity forbids.", "The onsets share the error of HSE06's gap. In our tests on 150 semiconductors to which it gave 1 to 4 eV, HSE06 missed the measured gap by 0.3 eV on average, and was up to about 1 eV too narrow in ionic ones."], "caution": "Some of these results are doubtful; see the notes after them.", "structure": {"cell": {"a": 5.208, "b": 5.319, "c": 9.074, "beta": 125.02}, "sites": [["W", "2a", 0, 0, 0], ["Mo", "2d", 0.5, 0, 0.5], ["O", "4e", 0.1781, 0.2167, 0.4626], ["O", "4e", 0.2476, 0.7171, 0.4626], ["O", "4e", 0.3247, 0.0095, 0.2503]], "relaxed_in": "r²SCAN", "starting_structure": "a calculated one from the Materials Project"}, "values": {"refractive_index_at_long_wavelengths": 2.87, "electronic_permittivity": 8.26, "refractive_index_at_589_nm": 3.53, "refractive_index_at_589_nm_by_polarisation": {"at 26° from a": 3.51, "at 61° from c": 3.52, "along b": 3.56}, "birefringence_at_long_wavelengths": 0.042, "birefringence_at_589_nm": 0.048, "abbe_number": null, "onset_of_direct_absorption_at_1_per_μm_eV": 2.0, "onset_above_band_gap_eV": 0.34, "onset_of_direct_absorption_at_10_per_μm_eV": 2.46, "direct_absorption_at_589_nm_per_μm": 1.7, "efficiency_of_an_ideal_solar_cell_0.5_μm_thick_by_direct_absorption_percent": 18.7}, "ground_state": {"method": "r²SCAN", "program": "dft", "energy_above_hull_meV_per_atom": 75, "magnetic_order": "none"}, "notes_on_the_results": {"notes": ["Every transition is moved up by 0.73 eV, which makes the least direct gap 1.69 eV, as in HSE06. The band gap in HSE06 is 1.66 eV, and without phonons nothing is absorbed between the two.", "The transition across r²SCAN's least direct gap, at Γ, is forbidden or nearly so: its Kane energy 2|p|²/m is under 0.01 eV. The first transition at that point whose mean Kane energy is 1 eV or more lies 0.75 eV higher.", "Direct absorption that is under 1 per μm, but can still matter in a thick piece, begins at the least direct gap of 1.69 eV.", "The polarisations' onsets lie close together: their spread, from where one reaches 1 per μm to where all do, is 0.01 eV.", "Up to 9 eV, the mean ε₂, smoothed, has peaks of 11 at 2.8 eV, 10 at 4.4 eV, 8.5 at 5.6 eV and 2.6 at 8.2 eV.", "Light of 589 nm lies above the direct gap, so the index there is the real part of a complex one, which we haven't tested and which can change fast with the wavelength. The mean index rises by 0.9961 from 656 to 486 nm, for an Abbe number of 2.5, which doesn't count, since the crystal absorbs at or near those wavelengths.", "Sunlight (AM1.5G) offers 23.6 mA/cm² above the band gap of 1.66 eV, of which a film 500 nm thick on a mirror, with no reflection at its front, absorbs 15.1. With only the radiative loss of a perfect absorber with that gap, a film's efficiency would be 18.7%.", "Spin–orbit coupling, which is left out, narrows the least direct gap by 0.06 eV, and may move the onsets by as much.", "The remaining notes are on the crystal's structure and ground state.", "Another structure of this formula, one from our own calculations in space group Pmn2_1, lies 72 meV per atom below the crystal.", "At its size, the gap in r²SCAN is typically 20 to 40% too narrow, by our tests, and can be under half the real one."]}, "run_times": {"this_property": ["HSE06 single point with band energies (16 atoms, 80 k-points, bands at 9 k-points): 50 s on 16 vCPUs (AMD EPYC).", "r²SCAN single point with independent-particle optics, 2 runs (16 atoms, 150 k-points): 32 s (1 k-point for the optics, 41 empty bands) and 15 min (66 empty bands) on 4 vCPUs (AMD EPYC).", "Together these used 74 vCPU-minutes."]}}